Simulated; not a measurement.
{"subject": "Diffusion of one Mo adatom on bare cubic TaN(100), distorted", "series": ["Adatoms on bare cubic TaN(100), distorted, in which the adatom changes", "Mo adatoms on bare faces of compounds and semiconductors, in which the substrate changes"], "substrate": "The cell has Ta₄₈N₄₈ and one adatom, in 12.41 × 12.41 Å at 90°, and is 20.4 Å high. The slab was cut from the bulk crystal, with 3 atomic layers. The lowest is held at the bulk's places. The best arrangements from annealing with the learned potential PET-MAD-S were at most 0.01 eV lower in DFT. Its lattice constants are r²SCAN+rVV10's. Real cubic TaN has vacancies. This perfect, thin slab distorts, which in r²SCAN+rVV10 lifts one top N in four and lowers the energy by about 0.17 eV for each top Ta. That pattern is this cell's, not a measured one, and another functional or an adsorbate can change it. The clean slab was relaxed in each semilocal method, also from one random shake, which found nothing lower by over 0.02 eV.", "method": {"rev-vdW-DF2": "Plane-wave PAW in the DFT code, with a cutoff of 510 eV (the middle of a smooth one), 3 × 3 k-points centred on Γ, Gaussian smearing of 0.15 eV extrapolated to zero, and a dipole correction. Sites and saddles were run without spin, unless a test of each found a lower magnetic state. Each site and saddle is converged to 0.03 eV/Å on DFT's own forces, and each saddle's DFT curvature along its path is negative or nearly zero, unless a doubt says otherwise. Forces had an SCF tolerance of 1e-6 eV an atom, which is looser than the default. Each energy had the default, and the program's search for lower electronic states. In a magnetic slab that search keeps the order of the slab's moments.", "r²SCAN+rVV10": "Converged in the same way in the same cell, with a cutoff of 510 eV. Its points began at rev-vdW-DF2's, and it had no search of its own for other sites or paths.", "RPBE": "Converged in the same way in the same cell, with a cutoff of 510 eV. Its points began at rev-vdW-DF2's, and it had no search of its own for other sites or paths.", "search": "The learned potential PET-MAD-S v1.6.0 and then PET-OMAD-S v1.0.0, corrected to this case's 99 rev-vdW-DF2 points, proposed the structures. From 21 unlike places it found 11 sites and traced 12 paths between sites. Exchange with the surface's atoms isn't covered. Every energy here is DFT's, but which sites a saddle joins, and the stability of each point in other directions, rest on that corrected potential.", "left_out": "The energies have no zero-point or thermal part, and no spin–orbit coupling. The cell is neutral, and the surface has no defects but those named."}, "known_errors": ["Against 87 measured barriers on flat faces, mostly of metals, r²SCAN+rVV10's median error is 26% (0.08 eV), more often too high than too low, which misses our mark of 20%. Between cases that share an adatom or a substrate and differ by over 0.1 eV, it has the right order in 169 of 186 pairs, with a mean error of 47% of the mean difference. The measurements have errors too, and those of different laboratories sometimes differ severalfold. Only 9 of them aren't on metals (Ge(001), Si(001), TiO2(110), graphene), and there the median error is 31% (0.09 eV), or 26% in PBEsol.", "Against 26 measured adsorption energies of metal atoms, nearly all on metals, r²SCAN+rVV10's median error is 26% (0.53 eV; always guessing the measured median gives 15%), and it binds too strongly in 21. That misses our mark of 10%.", "A harder search from other starts, begun on another potential, was made for 19 random cases of this sort (4 slower ones, on the less symmetric faces above all, had not ended, and may do worse). It changed 1 of 18 barriers by over 0.03 eV (+0.12 eV), and 3 more had a value in only one of the searches. Rearranged structures are only met by chance, and it met one over 0.1 eV below the usual search's lowest in 4 of those cases. In one its lowest site was 0.1 eV (3%) lower.", "Thicker or wider slabs of this sort weren't tried with an adatom."], "meanings": "An adsorption energy is from the clean slab and the free atom, and is negative where the atom binds. A barrier for hopping is the highest saddle on the lowest route that was found from the adatom's lowest site to a copy of it, less that site's energy. A structure counts as rearranged, and not as a site, if an atom of the slab has left its place, or if the adatom lies over 2 Å below where it would touch the slab from above (by covalent radii).", "doubts": ["Some of these results are doubtful; see the notes after them."], "energies_eV": {"adsorption energy": {"rev-vdW-DF2": -3.891, "r²SCAN+rVV10": -3.145, "RPBE": -3.152}, "adsorption energy in the rearranged structure": {"rev-vdW-DF2": -4.851}}, "not_found": ["rev-vdW-DF2 has no barrier for hopping in the easiest direction, as the paths that were tried lead down into a rearranged structure."], "agreement_between_methods": ["The adsorption energy spans 0.746 eV among these 3 methods, or 22% of their mean size.", "They agree on the sign of each energy that more than one of them gives."], "sites_and_saddles_in_rev-vdW-DF2": {"lowest site": {"nearest_neighbours_A": "1 N at 1.97, 1 N at 2.11, 1 Ta at 2.45, 1 Ta at 2.51", "height_over_the_clean_slab's_outermost_atom_A": 1.48, "most_displaced_atom_of_the_slab": "N, by 1.19 Å, with its neighbours 1 Mo at 1.97, 1 Ta at 2.00, 1 Ta at 2.24 Å", "adatom's_Bader_charge_e": 0.43, "adatom's_Hirshfeld_moment_muB": 0.0, "change_in_the_work_function_eV": -0.03, "atoms_around_the_adatom_A": "Mo 0.00 0.00 0.00; N -0.72 1.71 -0.65; N -0.13 -1.88 -0.96; Ta 1.46 -0.34 -1.94; Ta -1.71 -0.14 -1.84; Ta 1.05 2.53 -1.74; N 2.96 1.29 -1.84; Ta -1.77 2.84 -1.92; N 3.00 -1.87 -1.81; Ta 1.28 -3.30 -1.91; N -3.36 1.29 -1.84; Ta -1.55 -3.25 -1.90; N -3.23 -1.76 -1.80; Ta -0.23 1.28 -3.90"}, "other site 1": {"energy_over_the_lowest_site_eV": 0.019, "nearest_neighbours_A": "1 N at 1.96, 1 N at 2.10, 1 Ta at 2.46, 1 Ta at 2.51", "height_over_the_clean_slab's_outermost_atom_A": 1.45, "most_displaced_atom_of_the_slab": "N, by 1.02 Å, with its neighbours 1 Mo at 1.96, 1 Ta at 2.01, 1 Ta at 2.23 Å", "adatom's_Bader_charge_e": 0.44, "adatom's_Hirshfeld_moment_muB": 0.0, "change_in_the_work_function_eV": -0.02, "atoms_around_the_adatom_A": "Mo 0.00 0.00 0.00; N -0.65 -1.75 -0.62; N -0.19 1.87 -0.95; Ta 1.48 0.34 -1.93; Ta -1.70 0.14 -1.83; Ta 1.09 -2.60 -1.73; N 2.94 -1.30 -1.85; Ta -1.74 -2.86 -1.89; N 3.00 1.87 -1.74; Ta 1.25 3.33 -1.89; N -3.35 -1.31 -1.80; Ta -1.59 3.22 -1.87; N -3.25 1.75 -1.79; Ta -0.15 -1.29 -3.91"}, "rearranged structure": {"energy_over_the_lowest_site_eV": -0.96, "nearest_neighbours_A": "1 N at 1.89, 2 Ta at 2.52", "height_over_the_clean_slab's_outermost_atom_A": 1.42, "most_displaced_atom_of_the_slab": "N, by 1.65 Å, with its neighbours 1 Mo at 1.89, 2 Ta at 2.03 Å", "adatom's_Bader_charge_e": 0.15, "adatom's_Hirshfeld_moment_muB": 0.0, "change_in_the_work_function_eV": -0.04, "atoms_around_the_adatom_A": "Mo 0.00 0.00 0.00; N -1.87 0.00 -0.29; Ta 0.91 1.54 -1.78; Ta 0.91 -1.54 -1.78; Ta -2.05 -1.44 -1.71; Ta -2.05 1.44 -1.71; N 2.59 0.00 -1.78; N -0.61 3.15 -1.65; N -0.61 -3.15 -1.65; Ta -0.58 0.00 -3.76"}}, "clean_surface": {"work_function_eV": {"rev-vdW-DF2": 3.69, "r²SCAN+rVV10": 3.33, "RPBE": 3.24}, "top_layer's_d_band_centre_from_the_Fermi_level_eV": {"rev-vdW-DF2": {"Ta": 0.46}}, "largest_Hirshfeld_moment_of_an_atom_muB": {"rev-vdW-DF2": 0.0, "r²SCAN+rVV10": 0.34, "RPBE": 0.0}}, "free_atom": {"moment_muB": {"rev-vdW-DF2": 6.0, "r²SCAN+rVV10": 6.0, "RPBE": 6.0}}, "notes_on_the_results": {"doubts": ["The search met a structure in which the atom has gone beneath the surface, or displaced or reacted with its atoms, and which is 0.96 eV lower in rev-vdW-DF2. So any barriers are those of a metastable adatom, and the barrier to that structure, which wasn't calculated, may be lower.", "The clean slab is magnetic in r²SCAN+rVV10 (up to 0.34 μB on an atom), but not in rev-vdW-DF2 and RPBE. That magnetism may be an error of the functional, which its values then carry."]}, "run_times": ["r²SCAN+rVV10 relaxation of a clean slab (96 atoms): 7,028 s on 16 vCPUs (AMD EPYC).", "rev-vdW-DF2 relaxation of a clean slab, 2 runs (96 atoms): 578 to 790 s each on 16 vCPUs (AMD EPYC).", "search for sites and paths on the learned potential PET-MAD-S v1.6.0 (97 atoms): 760 s on 8 vCPUs (Intel Xeon).", "rev-vdW-DF2 single points that steer the search in the DFT code, 20 runs (97 atoms): 209 to 493 s each on 16 vCPUs (AMD EPYC).", "search for sites and paths on the learned potential PET-OMAD-S v1.0.0, corrected to the DFT points so far, 5 runs (97 atoms): 439 to 2,171 s each on 8 vCPUs (AMD EPYC, Intel Xeon).", "rev-vdW-DF2 points that settle a minimum, and its search for lower states, in the DFT code, 5 runs (97 atoms): 741 to 1,106 s each on 16 vCPUs (AMD EPYC).", "rev-vdW-DF2 points that settle a saddle, and its search for lower states, in the DFT code, 2 runs (97 atoms): 1,675 to 2,935 s each on 16 vCPUs (AMD EPYC).", "rev-vdW-DF2 single point of a clean slab, with the search for lower states, in the DFT code (96 atoms): 542 s on 16 vCPUs (AMD EPYC).", "rev-vdW-DF2 states of a free atom in the DFT code (1 atoms): 24 s on 8 vCPUs (AMD EPYC).", "r²SCAN+rVV10 single point of a clean slab, with the search for lower states, in the DFT code (96 atoms): 1,114 s on 32 vCPUs (AMD EPYC).", "r²SCAN+rVV10 states of a free atom in the DFT code (1 atoms): 32 s on 8 vCPUs (AMD EPYC).", "r²SCAN+rVV10 points that settle a minimum, and its search for lower states, in the DFT code (97 atoms): 2,159 s on 32 vCPUs (AMD EPYC).", "RPBE relaxation of a clean slab, 2 runs (96 atoms): 728 to 980 s each on 16 vCPUs (AMD EPYC).", "RPBE single point of a clean slab, with the search for lower states, in the DFT code (96 atoms): 894 s on 16 vCPUs (AMD EPYC).", "RPBE states of a free atom in the DFT code (1 atoms): 12 s on 8 vCPUs (AMD EPYC).", "RPBE points that settle a minimum, and its search for lower states, in the DFT code (97 atoms): 1,700 s on 32 vCPUs (AMD EPYC)."]}